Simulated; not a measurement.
{"formula": "Na2AuP", "space_group": "Cmcm", "property": "band gap", "method": {"name": "HSE06, without phonons or spin–orbit coupling, but for the values that name the coupling", "program": "dft", "known_error": "In our tests on 27 semiconductors to which it gave under 1 eV, HSE06 missed the measured gap by 0.2 eV on average."}, "notes": ["The change that spin–orbit coupling makes to the gap is from HSE06 made self-consistent with it.", "In our tests on 16 gaps under 4 eV, HSE06 with the coupling was 0.2 eV narrower than measured on average, and it can be 1 eV narrower in an ionic crystal.", "Coordinates of k are in the reciprocal axes of the conventional cell."], "values": {"band_gap_eV": 0.76, "gap_type": "indirect", "valence_top_at": "zone-boundary point k = (1, 0, 0)", "conduction_bottom_at": "Γ", "least_direct_gap_eV": 0.81, "least_direct_gap_at": "zone-boundary point k = (1, 0, 0)", "band_gap_with_spin_orbit_eV": 0.67, "least_direct_gap_with_spin_orbit_eV": 0.73}, "structure": {"cell": {"a": 8.644, "b": 6.858, "c": 5.755}, "sites": [["Na", "8g", 0.1785, 0.3526, 0.25], ["Au", "4a", 0, 0, 0], ["P", "4c", 0, 0.7194, 0.25]], "relaxed_in": "r²SCAN", "starting_structure": "a calculated one, made by putting other elements into a structure from the Materials Project or the Crystallography Open Database and relaxing it with the learned potential PET-OMat"}, "ground_state": {"method": "r²SCAN", "program": "dft", "energy_above_hull_meV_per_atom": 0, "band_gap_eV": 0.51, "band_gap_with_spin_orbit_eV": 0.4, "magnetic_order": "none"}, "run_times": {"this_property": ["HSE06 single point with band energies, 2 runs (8 atoms): 7 s (3×3×3 k-mesh, bands at 1 k-point) and 17 s (108 k-points, bands at 2 k-points) on 16 vCPUs (AMD EPYC).", "HSE06+SOC single point with band energies (8 atoms, 3×3×3 k-mesh, bands at 1 k-point): 31 s on 16 vCPUs (AMD EPYC).", "Together these used 15 vCPU-minutes."]}}